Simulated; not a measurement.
{"property": "binding of a point defect to a dislocation", "host": "SiC", "host_structure": "zinc-blende", "dislocation": "90° Shockley partial", "burgers_vector": "1/6⟨112⟩, 1.78 Å long", "line": "⟨110⟩", "glide_plane": "{111}", "core": "C core", "form": "glide set, with the double-period reconstruction", "defect": "interstitial Na", "series": ["Interstitials at the 90° Shockley partial (C core; double period) in 3C-SiC, by defect", "Interstitial Na at the dislocations of 3C-SiC, by dislocation"], "definition": "The defect's energy in the perfect crystal less that at its best place found at the core, each over the same cell without it, so that a positive value means attraction. The defect is defined by the atoms added and removed, and may take any shape. The main value has the Fermi level at the middle of each method's own gap, and on each side the charge that HSE06 makes stable there, among those found. The cores' own bands keep their filling.", "cell": "A periodic cell of 576 atoms, 12.3 Å long along the line, has two straight dislocations of opposite sign, joined by a ribbon of intrinsic stacking fault. Each lies 15 Å from the nearest other, and the cell was strained to cancel its mean stress, except along the line. The two cores are chemically unlike. One dislocation takes the defect.", "method": "Plane-wave PAW DFT in our DFT code, at 0 K, with no vibrations or spin–orbit coupling. Every run has a cutoff of 330 eV (the middle of its fade, and below the program's default for many elements) and Gaussian smearing of 0.01 eV. r²SCAN relaxed the structures, at its own lattice. The values in HSE06 and a dielectric-dependent r²SCAN hybrid (15.3% exact exchange, which is 1/ε∞ in r²SCAN) are single points on those. Each supercell's energy follows our DFT code's search for lower electronic states, magnetic ones included. The reference is a perfect supercell of 576 atoms with the same length along the line. Forces are under 0.02 eV/Å, at the k-point (¼, ¼, ¼). Charged cells have Kumagai and Oba's correction, with r²SCAN's static permittivity (a mean of 9.8), and the two cells are aligned by the potential at the atoms farthest from the cores. A charge counts only where our own test finds its carriers bound to the defect, and not spread through the cell or along a core. A carrier that only a hybrid's own relaxation would trap is missed.", "search": "At the core the learned potential PET-MAD made 96 relaxations, from unlike hollows and other places and from random leaps. At each charge of the main search another learned potential relaxed 76 starts. In 184 more in all, the interstitial had changed places with a near atom. DFT relaxed 17 structures: the lowest of those, and at other charges its own lowest and some with a bond opened. The perfect crystal was searched likewise, with 6 in DFT.", "known_errors": "This kind of calculation missed its small check against measurements. In Si, r²SCAN binds neutral O 44% and neutral B 90% more strongly than measured, and neutral Au 53% more weakly, though measurements average over sites. A weaker check of sites, mostly against images of nitride alloys, passed with 9 of 10: in eight cases in GaN, AlN and diamond (four from one experiment) r²SCAN puts the solute on the observed side of the core, as its size alone would, and in GaN it picks the dislocation that gathers more Al, but not the one that gathers more Mg. Binding energies in other hosts, and the charge levels, are unchecked. In 15 repeats, a cell with 1.8 times the atoms changed r²SCAN's binding by 0.025 eV (3%) on average, and by up to 0.08 eV (20%) for a charged dopant in GaAs. In 5, a longer line changed it by 0.016 eV (1%) on average. In 29 random cases, two searches from different seeds, one twice as wide and neither with exchanges of atoms, gave main values within 0.05 eV in 25. For a vacancy and an interstitial in SiC they differed by 0.6 and 0.7 eV (19 and 66%). In 6 cases the energy at some charge differed by over 0.1 eV, so the other charges and the levels are less sure. On 67 bindings in 14 semiconductors, r²SCAN in VASP differed by 0.024 eV (2%) on average, and at most by 0.18 eV (43%), for Cu in InP. That leaves out five in which VASP ended in another spin state, and those in which it gave no value. In 58 tests of r²SCAN, PBEsol and RPBE on small cells, these settings gave forces within 0.5% of those at 600 eV with the default cores.", "charge": {"at_the_core": 1, "in_the_perfect_crystal": 1}, "binding_energy_eV": {"r²SCAN": 3.35, "HSE06": 3.31, "dielectric-dependent r²SCAN hybrid": 3.36}, "agreement": "All find attraction. They span 0.05 eV, or 1% of their mean size.", "by_charge": {"+3": {"r²SCAN at the core": "leaves holes in a band", "r²SCAN in the perfect crystal": "leaves holes in a band"}, "+1": {"r²SCAN at the core": "6 C + 4 Si at 2.17–2.54 Å, 0.0 μB", "r²SCAN in the perfect crystal": "4 C + 6 Si at 1.99–2.33 Å, 0.0 μB", "binding_eV": {"r²SCAN": 3.35, "HSE06": 3.31}}, "0": {"r²SCAN at the core": "6 C + 4 Si at 2.22–2.56 Å, 1.0 μB", "r²SCAN in the perfect crystal": "leaves electrons in a band"}, "−1": {"r²SCAN at the core": "6 C + 4 Si at 2.25–2.66 Å, 0.0 μB, but not stable while the clean core is neutral, so the core itself may hold these carriers", "r²SCAN in the perfect crystal": "leaves electrons in a band"}, "−3": {"r²SCAN at the core": "leaves electrons in a band", "r²SCAN in the perfect crystal": "not calculated"}}, "charge_levels": {"about": "Transitions between the charges that count, in eV above the perfect crystal's valence edge, so with no shallow, hydrogen-like ones. HSE06 has only the charges that r²SCAN makes stable in or near its gap, at the core or in the crystal. The core's are given only within the window in which the clean core stays neutral, as judged by the clean array's bands and by opening a bond to trap two carriers.", "r²SCAN": {"crystal's_gap": 1.72, "in_the_perfect_crystal": "none found", "window": [0.52, 1.72], "at_the_core": {"+1/0": 1.56}, "binding_eV_with_the_Fermi_level_at_the_window's_ends": [3.35, 3.51]}, "HSE06": {"crystal's_gap": 2.23, "in_the_perfect_crystal": "none found", "window": [0.55, 2.23], "at_the_core": "none found", "binding_eV_with_the_Fermi_level_at_the_window's_ends": [3.31, 3.32]}}, "by_place": {"about": "r²SCAN's binding at each unlike place that it relaxed, with the charge +1 there and in the perfect crystal.", "columns": ["x from the core's middle (Å)", "y", "the clean site's volume (% over the crystal's)", "nearest atoms", "binding (eV)"], "rows": [[1.1, 1.3, 3.8, "6 C + 4 Si at 2.17–2.54 Å", 3.35], [-1.5, 1.6, 2.5, "5 C + 4 Si at 2.01–2.47 Å", 2.87], [-1.0, 1.0, 2.7, "4 Si + 7 C at 2.17–2.69 Å", 2.51], [1.2, -0.5, 0.4, "5 C + 5 Si at 2.04–2.53 Å", 2.37]]}, "structures_in_r²SCAN": {"about": "Of the main states. Atoms are given in Å from the guest, with z along the line, and at the core y normal to {111}. The crystal's nearest neighbours are 1.89 Å apart. An interstitial's clean site is the six nearest atoms of the clean cell. A Löwdin charge depends on its basis, and suits only a comparison of the two places.", "clean_core": {"period_ang": 6.16, "in_6.16_ang_of_line": {"rings_of_3_4_5_or_7_atoms": {"5": 4, "7": 8}, "atoms_without_their_four_usual_neighbours": {"C bonded to 1 C and 3 Si": 4}}, "shortest_and_longest_bonds_ang": {"Si–C": [1.82, 2.01], "C–C": [1.68, 1.69]}, "least_and_greatest_bond_angle_deg": [92, 136]}, "at_the_core": {"ang_from_the_core's_middle": 1.7, "side": "away from the extra half-plane (stretched)", "clean_site's_Voronoi_volume_percent_over_the_crystal's": 3.8, "electron's_potential_energy_at_the_clean_site_over_the_far_atoms'_eV": -0.32, "nearest_atoms": "6 C + 4 Si at 2.17–2.54 Å", "host_atoms_that_moved_over_0.3_bonds": 0, "Lowdin_charge_e": 0.81, "moment_added_to_the_cell_muB": 0.0, "charge_correction_eV": 0.1, "atoms": ["Na 0.00 0.00 0.00", "C -1.17 1.23 -1.35", "C 1.82 1.26 0.10", "Si -1.75 -0.71 -1.23", "Si 2.14 -0.69 0.05", "Si -0.54 -0.70 2.14", "C -1.68 -1.42 0.80", "C -0.91 1.22 1.79", "C 1.27 -1.28 1.60", "C 1.15 -1.40 -1.63", "Si 0.85 1.89 -1.46", "Si 0.89 1.92 1.71", "Si -2.00 1.87 0.21", "C -0.44 -1.41 -2.35"]}, "in_the_perfect_crystal": {"nearest_atoms": "4 C + 6 Si at 1.99–2.33 Å", "host_atoms_that_moved_over_0.3_bonds": 0, "Lowdin_charge_e": 0.8, "moment_added_to_the_cell_muB": 0.0, "charge_correction_eV": 0.1, "atoms": ["Na 0.00 0.00 0.00", "C -0.94 0.66 -1.62", "C 1.87 0.67 0.00", "C -0.94 0.66 1.62", "C 0.00 -1.99 0.00", "Si 0.95 1.35 -1.64", "Si 0.95 1.35 1.64", "Si -0.95 -1.34 -1.64", "Si -0.95 -1.34 1.64", "Si 1.90 -1.34 0.00", "Si -1.90 1.34 0.00"]}}, "run_times": ["r²SCAN relaxation of the host alone in the dipole's cell, with a search for lower electronic states, in our DFT code (576 atoms): 19 s on one H100.", "a search of a defect's sites and shapes, with the learned potential PET-MAD, 2 runs (576 atoms): 459 to 591 s each on 16 vCPUs (AMD EPYC).", "r²SCAN relaxation of the defect in the dipole's cell, with a search for lower electronic states, in our DFT code, 17 runs (577 atoms): 21 to 92 s each on one H100.", "relaxations with a learned potential, and not DFT, 13 runs (577 atoms): 9 to 25 s each on one shared H100.", "r²SCAN relaxation of the host after the guest has left, in the dipole's cell, with a search for lower electronic states, in our DFT code (576 atoms): 28 s on one H100.", "HSE06 single point of the defect in the dipole's cell, with a search for lower electronic states, in our DFT code, 3 runs (577 atoms): 36 to 39 s each on one H100.", "HSE06 single point of the host alone in the dipole's cell, with a search for lower electronic states, in our DFT code (576 atoms): 29 s on one H100.", "r²SCAN relaxation of carriers that the clean core traps, in the dipole's cell, with a search for lower electronic states, in our DFT code, 2 runs (576 atoms): 24 to 63 s each on one H100.", "dielectric-dependent r²SCAN hybrid single point of the defect in the dipole's cell, with a search for lower electronic states, in our DFT code (577 atoms): 64 s on one H100.", "dielectric-dependent r²SCAN hybrid single point of the host alone in the dipole's cell, with a search for lower electronic states, in our DFT code (576 atoms): 43 s on one H100.", "r²SCAN relaxation of the host alone in the perfect supercell, with a search for lower electronic states, in our DFT code (576 atoms): 245 s on 16 vCPUs (AMD EPYC).", "r²SCAN relaxation of the defect in the perfect supercell, with a search for lower electronic states, in our DFT code, 6 runs (577 atoms): 18 to 35 s each on one H100.", "HSE06 single point of the defect in the perfect supercell, with a search for lower electronic states, in our DFT code (577 atoms): 30 s on one H100.", "HSE06 single point of the host alone in the perfect supercell, with a search for lower electronic states, in our DFT code (576 atoms): 29 s on one H200.", "dielectric-dependent r²SCAN hybrid single point of the defect in the perfect supercell, with a search for lower electronic states, in our DFT code (577 atoms): 40 s on one H100.", "dielectric-dependent r²SCAN hybrid single point of the host alone in the perfect supercell, with a search for lower electronic states, in our DFT code (576 atoms): 36 s on one H200."]}